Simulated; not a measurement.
{"reaction": "[TiO(OH)₃]⁻ + 2 H₂O + H⁺ + e⁻ ⇌ [Ti(OH)₄(H₂O)₂]⁻", "what": "Reduction of Ti(IV) with only water's ligands, at a net charge of −1, to Ti(III), with a proton for each electron", "about": "An equilibrium in water at 25 °C and infinite dilution, of the sort that decides what wet etches, cleans and polishes dissolve and keep in solution. A complex here has one central atom, and is given in its lowest form found, with whatever number of bound waters that has. Ions and ligands are crossed to fill series, so many of these species would really precipitate, polymerise or react further, or form too slowly to be seen, and none of that is considered.", "series": ["Reduction of M(IV) with only water's ligands, at a net charge of −1, to M(III), with a proton for each electron", "Reduction of Ti(IV) with only water's ligands, at a net charge of q, to Ti(III), with a proton for each electron"], "method": {"solvent": "There are two models of the water, both inside a continuum. The fuller one gives each solute 12 explicit outer waters, beyond any that are bound to its centre. The other has no outer waters. The continuum has no hydrogen bonds, and hydrates small or highly charged ions too weakly, so without outer waters a reaction that neutralises charge is often too favourable by many powers of ten.", "structures": "The learned potential OrbMol-v2, with a cheap continuum and corrections from DFT, searched the number of bound waters, the donors, the protons' places, the shape and the conformation. The lowest forms were then relaxed in B3LYP-D4 by PySCF, in C-PCM water with SMD's radii, with def2-SVP on H to F, def2-TZVP on heavier atoms (less the main groups' f functions), and diffuse functions on N, chalcogens and halogens. They were ranked by their free energy in ωB97M-V, the main method, less 8 kJ/mol for each bound water, which is our estimate of its gain from outer waters. The lowest was given outer waters, as were any close second and any likely form with one or two more bound waters, which may last only among outer ones. The lowest of those was then taken, by that method and the potential's vibrations, or by DFT's own where those were in doubt. It's used in every method. The model with no outer waters uses the form from which that cluster was begun, which needn't be its own lowest. Except under its clusters, a species is described below as it is with no outer waters.", "outer_waters": "The learned potential searched about 250 arrangements of the outer waters on that form, and B3LYP-D4 relaxed the whole of the likeliest cluster in which the solute keeps its protons and ligands. Its vibrations are from one-sided differences of DFT's forces, less the potential's estimate of their anharmonic error. A solute X has the chemical potential of X(H₂O)₁₂, less that of (H₂O)₁₂ at a twelfth of the liquid's concentration. One minimum so stands for the liquid's many arrangements. Bound waters may come off as it relaxes, which leaves more than 12 outer ones, and those further ones are subtracted at water's own chemical potential. The solute's conformation isn't searched again among the waters, so it may keep an inner hydrogen bond that they would really open. A free ligand, or an ion with only water's ligands, usually has the mean of two or three independent searches. Any CCSD(T) value with outer waters is ωB97M-V's, plus what CCSD(T) changes in the reaction without them, in which each proton is for this counted as H₃O⁺ less H₂O. There is none if a species has another form among the waters.", "free_energies": "All methods share the terms for nuclear motion: a rigid rotor with B3LYP-D4's unscaled harmonic vibrations, from differences of its forces, with Grimme's free-rotor entropy for modes under about 100 cm⁻¹. Small imaginary wavenumbers, which waters' nearly free turns often give, count as real. The terms include the spin's multiplicity and the symmetry number, which for a complex and its clusters is that of its donors on the nearest ideal polyhedron, halved if it's chiral and its ligand isn't. A linear complex has the whole molecule's, if that is larger. Other forms, conformers and orbital degeneracy aren't counted. Solutes are at 1 mol/L, and water is the pure liquid.", "stand_ins": "So it searched again, with a closed-shell element standing in for the centre, for the forms and outer waters of [TiO(OH)₃]⁻, and for the forms and outer waters of [Ti(OH)₄(H₂O)]⁻. DFT relaxed both results with the real element, and the second was taken if it was clearly lower or a new form.", "energies": "Final energies are single points by PySCF, in the def2-TZVPD basis with density fitting, in SMD's continuum of water at 25 °C, with SMD18's radii for Br and I and at least 2 Å for each metal. Elements past Kr have def2's scalar-relativistic core potentials, and there is no other relativity, no spin–orbit coupling and no counterpoise correction. The second continuum is C-PCM, with 1.2 times the van der Waals radii (1.32 Å for H, and at least 2.4 Å for metals) and no surface tensions. The values in a vacuum are on the same structures. There most ions with two or more negative charges don't bind their last electrons, which only the basis holds in. Open shells are unrestricted. Several fillings of the centre's open shell were tried where its levels lie close.", "water": "With outer waters, a water molecule's chemical potential is the step from (H₂O)₁₂ to (H₂O)₁₃, by the means of about 16 searches of each. Without them, it's that of one molecule in the continuum, at 55.34 mol/L.", "electrons": "The electron is at the standard hydrogen electrode, with H₂ gas at 1 bar calculated in the same method.", "properties": "Charges, spins and Wiberg's bond orders are of ωB97M-V's orbitals in SMD, in intrinsic atomic orbitals that are built on the free atoms' Hartree–Fock orbitals. The frontier levels are that calculation's too, where the lowest empty one is often a diffuse state, and the dipole is about the centre of mass.", "tests": "Of 464 species that were searched again with twice the starts, 13 came out over 14 kJ/mol lower with outer waters, which is 2.5 powers of ten in a constant, and 13 as much higher. The largest fall was 25 kJ/mol. Of 925 searches of outer waters on ions that had several, 1 ended over 25 kJ/mol above their middle one, or the lower of two. Such a stray is left out, but wouldn't be noticed in a complex with a ligand, which nearly always has only one. In 189 reactions with no outer waters, ωB97M-V/def2-QZVPPD was 2.9 kJ/mol from the main method on average (4.2% of their free energies' mean size). In 189 reactions with no outer waters, ωB97M-V by Psi4 was 0.9 kJ/mol from the main method on average (1.3% of their free energies' mean size).", "runs": "The runs below include those on rival forms, whose warnings needn't apply to the forms that are used."}, "results": [{"model": "with 12 outer waters", "equation": "[TiO(OH)₃]⁻ + 2 H₂O + H⁺ + e⁻ ⇌ [Ti(OH)₄(H₂O)₂]⁻", "known_error": "Against 76 potentials that were measured, or follow from measured constants, ωB97M-V's values with 12 outer waters were 0.20 V off on average (34% of their mean size), with a mean error of +0.12. The other methods' average misses were: PBE0-D3(BJ) 0.19, r²SCAN-D4 0.31, CCSD(T) 0.08 (on 12). Between like-charged cases that differ only in the ion or the ligand, the 104 changes were off by 35% of their measured mean size, and 96% of the 83 of 0.2 V or more had the right sign. Within one oxidation state, the 46 changes were off by 14% of their measured mean size, and 100% of the 35 of 0.2 V or more had the right sign. The check of ωB97M-V, whose marks were 0.3 V, 50% and 85%, was passed. For the 6 with this case's charges, the mean error was +0.17, with a standard deviation of 0.39. For the 47 with only water's ligands, the mean error was +0.14, with a standard deviation of 0.27. Too few have this ion to give an error for those.", "scatter": "Independent searches of one solute's outer waters scatter by about 6 kJ/mol, which here is a standard deviation of about 0.06 in the value.", "standard potential against the hydrogen electrode, in V": {"ωB97M-V": -0.32, "PBE0-D3(BJ)": -0.69, "r²SCAN-D4": -1.0}, "agreement": "The 3 methods agree in sign, and span 0.68, or 212% of ωB97M-V's value. They share the structures and the model of the water, whose errors aren't in that spread."}, {"model": "with no outer waters", "equation": "[TiO(OH)₃]⁻ + H₂O + H⁺ + e⁻ ⇌ [Ti(OH)₄(H₂O)]⁻", "known_error": "Against 76 potentials that were measured, or follow from measured constants, ωB97M-V's values with no outer waters were 0.47 V off on average (83% of their mean size), with a mean error of +0.43. The other methods' average misses were: PBE0-D3(BJ) 0.36, r²SCAN-D4 0.27, LC-ωPBE-D3(BJ) 0.44, CCSD(T) 0.29 (on 12). Between like-charged cases that differ only in the ion or the ligand, the 104 changes were off by 29% of their measured mean size, and 99% of the 83 of 0.2 V or more had the right sign. Within one oxidation state, the 46 changes were off by 18% of their measured mean size, and 100% of the 35 of 0.2 V or more had the right sign. The check of ωB97M-V, whose marks were 0.3 V, 50% and 85%, was missed. For the 6 with this case's charges, the mean error was +0.29, with a standard deviation of 0.45. For the 47 with only water's ligands, the mean error was +0.43, with a standard deviation of 0.37. Too few have this ion to give an error for those.", "standard potential against the hydrogen electrode, in V": {"ωB97M-V": -0.77, "PBE0-D3(BJ)": -0.96, "r²SCAN-D4": -1.35, "LC-ωPBE-D3(BJ)": -0.77}, "agreement": "The 4 methods agree in sign, and span 0.58, or 75% of ωB97M-V's value. They share the structures and the model of the water, whose errors aren't in that spread.", "in_another_continuum": {"ωB97M-V in C-PCM": -0.83}}], "change_per_unit_of_pH_V": -0.059, "free_energy's_parts_kJ_per_mol, with H₂ as the reductant": {"ωB97M-V energy in a vacuum": 48.1, "ωB97M-V SMD solvation": -24.8, "B3LYP-D4 nuclear motion, with spin and symmetry": 50.9, "total with no outer waters": 74.2, "ωB97M-V change to the model with outer waters": -43.5, "total with 12 outer waters": 30.7}, "species": [{"species": "[TiO(OH)₃]⁻", "spin": "singlet", "coordination_number": 4, "shape": "tetrahedral", "bonds_to_the_centre": [{"donor": "O", "B3LYP-D4_lengths_Å": [1.677], "ωB97M-V_bond_orders": [1.71]}, {"donor": "OH", "B3LYP-D4_lengths_Å": [1.888, 1.888, 1.889], "ωB97M-V_bond_orders": [0.77, 0.77, 0.77]}], "ωB97M-V_charges_e": {"Ti": 1.4, "O": -0.86, "OH, on average": -0.51}, "most_positive_proton": {"on": "O", "ωB97M-V_charge_e": 0.395, "B3LYP-D4_bond_length_Å": 0.968}, "ωB97M-V_levels_eV": {"highest filled": -10.47, "lowest empty": 0.8}, "ωB97M-V_dipole_D": 0.52, "ωB97M-V_SMD_solvation_energy_kJ_per_mol": -296.0, "B3LYP-D4_zero_point_energy_kJ_per_mol": 104.2, "symmetry_number": 3, "searched": {"relaxations by the learned potential": 528, "constitutions ranked by DFT": 23, "forms that DFT began to relax": 15}, "other_forms": [{"form": "[Ti(OH)₅]⁻", "spin": "singlet", "shape": "trigonal bipyramidal", "donors": {"OH": 5}, "free_energy_above_it_with_no_outer_waters_kJ_per_mol": {"ωB97M-V": 22.7, "PBE0-D3(BJ)": 25.9, "r²SCAN-D4": 16.4, "LC-ωPBE-D3(BJ)": 31.3}}], "B3LYP-D4_harmonic_wavenumbers_cm⁻¹": "176 180 191 195 198 211 256 263 508 511 526 597 624 625 909 3816 3817 3819", "B3LYP-D4_atoms_Å": "Ti 0.000 0.000 0.000; O -0.550 1.152 -1.088; O 1.489 -0.925 -0.704; O 0.519 0.810 1.625; O -1.354 -1.261 0.376; H 1.837 -0.713 -1.582; H 0.461 1.768 1.751; H -2.229 -1.194 -0.032", "forms_compared_with_outer_waters": {"about": "Each is from its own search, and as DFT left it. Their free energies are by ωB97M-V and the learned potential's vibrations, and are unsure by about 10 kJ/mol. ", "forms": [{"form": "[TiO(OH)₃]⁻", "spin": "singlet", "shape": "tetrahedral", "donors": {"O": 1, "OH": 3}, "free_energy_kJ_per_mol": 0}, {"form": "[TiO(OH)₃(H₂O)]⁻", "spin": "singlet", "shape": "trigonal bipyramidal", "donors": {"O": 1, "OH": 3, "H₂O": 1}, "free_energy_kJ_per_mol": 17}]}, "its_clusters_with_outer_waters": [{"hydrogen_bonds_given_to_the_outer_waters": 3, "hydrogen_bonds_taken_from_them": 7, "ωB97M-V_charge_on_them_e": -0.3, "B3LYP-D4_bonds_to_the_centre_Å": {"O": [1.707], "OH": [1.86, 1.862, 1.889]}, "ωB97M-V_chemical_potential_less_that_with_no_outer_waters_kJ_per_mol": -1.7}, {"hydrogen_bonds_given_to_the_outer_waters": 3, "hydrogen_bonds_taken_from_them": 6, "ωB97M-V_charge_on_them_e": -0.27, "B3LYP-D4_bonds_to_the_centre_Å": {"O": [1.727], "OH": [1.86, 1.862, 1.868]}, "ωB97M-V_chemical_potential_less_that_with_no_outer_waters_kJ_per_mol": 0.5}], "the_first_cluster's_B3LYP-D4_atoms_Å": "Ti 0.000 0.000 0.000; O -0.859 1.227 -0.819; O 1.555 -0.434 -0.927; O 0.484 0.570 1.703; O -1.080 -1.539 0.173; H 1.892 0.072 -1.705; H 0.301 1.482 2.036; H -2.066 -1.485 0.115; O -0.543 -3.108 -2.046; H 0.430 -3.209 -1.931; H -0.796 -2.593 -1.243; O -1.410 -1.231 -3.818; H -1.658 -1.658 -4.650; H -1.042 -1.951 -3.238; O 2.404 0.892 -3.198; H 2.832 1.743 -3.019; H 1.461 1.116 -3.417; O -3.812 -1.351 -0.125; H -4.177 -2.181 -0.467; H -3.676 -0.777 -0.925; O -1.331 3.685 0.122; H -2.291 3.796 0.191; H -1.200 2.775 -0.264; O -3.112 0.294 -2.160; H -2.645 -0.275 -2.811; H -2.370 0.701 -1.653; O -0.136 3.136 2.521; H 0.648 3.701 2.599; H -0.579 3.425 1.683; O -0.247 1.310 -3.533; H -0.604 0.423 -3.761; H -0.454 1.385 -2.571; O 2.180 -3.040 -1.372; H 2.014 -2.072 -1.247; H 2.246 -3.364 -0.447; O 2.191 -3.518 1.395; H 2.636 -4.257 1.837; H 1.220 -3.649 1.562; O -0.488 -3.631 1.747; H -0.882 -4.405 1.318; H -0.736 -2.860 1.167; O 2.600 -0.987 2.650; H 2.465 -1.854 2.212; H 1.854 -0.425 2.339"}, {"species": "[Ti(OH)₄(H₂O)]⁻", "spin": "doublet", "spins_tried": ["doublet"], "ωB97M-V_⟨S²⟩": 0.752, "coordination_number": 5, "shape": "trigonal bipyramidal", "opposite_each_other": ["H₂O and OH"], "bonds_to_the_centre": [{"donor": "OH", "B3LYP-D4_lengths_Å": [1.944, 1.948, 1.974, 1.984], "ωB97M-V_bond_orders": [0.68, 0.67, 0.62, 0.63]}, {"donor": "H₂O", "B3LYP-D4_lengths_Å": [2.277], "ωB97M-V_bond_orders": [0.22]}], "ωB97M-V_charges_e": {"Ti": 1.32, "OH, on average": -0.61, "H₂O": 0.12}, "ωB97M-V_spin_on_the_centre": 0.97, "most_positive_proton": {"on": "O", "ωB97M-V_charge_e": 0.427, "B3LYP-D4_bond_length_Å": 0.97}, "ωB97M-V_levels_eV": {"highest filled": -6.659, "lowest empty": 0.716}, "ωB97M-V_dipole_D": 7.02, "ωB97M-V_SMD_solvation_energy_kJ_per_mol": -351.7, "B3LYP-D4_zero_point_energy_kJ_per_mol": 192.3, "symmetry_number": 3, "searched": {"relaxations by the learned potential": 660, "constitutions ranked by DFT": 23, "forms that DFT began to relax": 21}, "other_forms": [{"form": "[Ti(OH)₄]⁻", "spin": "doublet", "shape": "tetrahedral", "donors": {"OH": 4}, "free_energy_above_it_with_no_outer_waters_kJ_per_mol": {"ωB97M-V": 4.9, "PBE0-D3(BJ)": -3.3, "r²SCAN-D4": 3.1, "LC-ωPBE-D3(BJ)": -1.2}}], "B3LYP-D4_harmonic_wavenumbers_cm⁻¹": "89 92 118 147 158 177 181 193 238 253 269 300 349 360 462 484 518 526 540 550 572 605 616 1578 3756 3785 3787 3806 3813 3832", "B3LYP-D4_atoms_Å": "Ti 0.000 0.000 0.000; O 0.212 -1.964 -0.181; O 0.588 0.412 -1.806; O 1.327 0.122 1.457; O -0.097 2.252 0.319; O -1.854 -0.011 0.598; H 0.578 1.341 -2.077; H -0.927 2.703 0.096; H -2.221 -0.869 0.854; H 1.726 -0.721 1.717; H -0.400 -2.410 -0.785; H 0.114 2.537 1.223", "forms_compared_with_outer_waters": {"about": "Each is from its own search, and as DFT left it. Their free energies are by ωB97M-V and the learned potential's vibrations, and are unsure by about 10 kJ/mol. ", "forms": [{"form": "[Ti(OH)₄(H₂O)₂]⁻", "spin": "doublet", "shape": "octahedral", "donors": {"OH": 4, "H₂O": 2}, "free_energy_kJ_per_mol": 0}, {"form": "[Ti(OH)₄(H₂O)]⁻", "spin": "doublet", "shape": "trigonal bipyramidal", "donors": {"OH": 4, "H₂O": 1}, "free_energy_kJ_per_mol": 8}]}, "its_clusters_with_outer_waters": [{"its_form_in_this_cluster": {"form": "[Ti(OH)₄(H₂O)₂]⁻", "spin": "doublet", "shape": "octahedral", "donors": {"OH": 4, "H₂O": 2}}, "hydrogen_bonds_given_to_the_outer_waters": 5, "hydrogen_bonds_taken_from_them": 9, "ωB97M-V_charge_on_them_e": -0.5, "B3LYP-D4_bonds_to_the_centre_Å": {"OH": [1.958, 2.004, 2.007, 2.016], "H₂O": [2.381, 2.384]}, "ωB97M-V_chemical_potential_less_that_with_no_outer_waters_kJ_per_mol": -42.7}, {"its_form_in_this_cluster": {"form": "[Ti(OH)₄(H₂O)₂]⁻", "spin": "doublet", "shape": "octahedral", "donors": {"OH": 4, "H₂O": 2}}, "hydrogen_bonds_given_to_the_outer_waters": 6, "hydrogen_bonds_taken_from_them": 7, "ωB97M-V_charge_on_them_e": -0.42, "B3LYP-D4_bonds_to_the_centre_Å": {"OH": [1.973, 1.987, 1.99, 2.02], "H₂O": [2.321, 2.452]}, "ωB97M-V_chemical_potential_less_that_with_no_outer_waters_kJ_per_mol": -27.5}], "the_first_cluster's_B3LYP-D4_atoms_Å": "Ti 0.000 0.000 0.000; O 0.813 -1.613 0.894; O 1.272 1.399 0.662; O 1.085 -0.225 -1.673; O -1.620 -1.587 -0.736; O -1.331 1.300 -0.610; O -1.165 -0.045 2.076; H 1.438 -2.115 0.352; H 1.157 1.539 1.616; H 0.631 -0.729 -2.372; H -2.542 -1.256 -0.555; H -1.520 -2.398 -0.215; H -2.194 1.005 -0.933; H -1.245 -0.984 2.365; H -2.081 0.324 2.070; O 0.675 1.236 3.679; H 1.425 0.618 3.518; H -0.073 0.792 3.215; O 1.335 4.001 0.241; H 2.265 4.271 0.220; H 1.355 2.997 0.287; O 3.841 0.634 0.644; H 3.817 -0.147 0.049; H 2.901 0.969 0.610; O 0.035 3.852 2.731; H 0.347 2.994 3.092; H 0.581 3.998 1.925; O -0.920 -2.762 2.480; H -0.171 -2.471 1.877; H -0.499 -3.014 3.314; O -2.172 3.217 1.077; H -1.779 2.566 0.429; H -1.444 3.424 1.706; O -4.022 -0.473 -0.285; H -4.795 -1.046 -0.172; H -3.983 0.085 0.528; O 2.528 -0.725 2.847; H 3.161 -0.255 2.266; H 1.872 -1.083 2.192; O -0.778 -1.780 -3.369; H -0.497 -2.690 -3.545; H -1.164 -1.805 -2.464; O 2.763 1.732 -2.396; H 2.111 1.013 -2.162; H 3.346 1.770 -1.623; O 3.318 -1.546 -1.081; H 3.847 -1.628 -1.887; H 2.480 -1.069 -1.362; O -3.622 1.135 1.914; H -3.199 2.013 1.699; H -4.182 1.273 2.692"}], "run_times": ["a search by a learned potential (OrbMol-v2, with a cheap continuum), with single points by B3LYP-D4 in C-PCM water in PySCF, 4 runs (3 to 15 atoms): 18 to 174 s each on 8 vCPUs (AMD EPYC).", "relaxation of the likeliest forms by B3LYP-D4 in C-PCM water, in PySCF, 5 runs (3 to 11 atoms): 17 to 558 s each on 4 vCPUs (AMD EPYC).", "a search by a learned potential (OrbMol-v2, with a cheap continuum), with single points and forces by B3LYP-D4 in C-PCM water in PySCF, 2 runs (15 to 17 atoms): 209 to 307 s each on 8 vCPUs (AMD EPYC).", "a search by a learned potential (OrbMol-v2, with a cheap continuum and a closed-shell stand-in for the centre), with single points by B3LYP-D4 in C-PCM water in PySCF, 2 runs (9 to 11 atoms): 82 to 85 s each on 8 vCPUs (AMD EPYC).", "a search by a learned potential (OrbMol-v2, with a cheap continuum and a closed-shell stand-in for the centre), with single points and forces by B3LYP-D4 in C-PCM water in PySCF, 2 runs (15 to 17 atoms): 146 to 354 s each on 8 vCPUs (AMD EPYC).", "relaxation of the likeliest forms by B3LYP-D4 in C-PCM water, in PySCF, 5 runs (15 to 17 atoms): 119 to 683 s each on 8 vCPUs (AMD EPYC).", "vibrations by B3LYP-D4 in C-PCM water, in PySCF, 5 runs (2 to 11 atoms): 5 to 214 s each on 4 vCPUs (AMD EPYC).", "def2-TZVPD single points in PySCF, in four functionals in SMD water, and in ωB97M-V also in C-PCM and a vacuum, 10 runs (2 to 15 atoms): 5 to 467 s each on 4 vCPUs (AMD EPYC, Intel Xeon).", "a search for forms with more bound waters by a learned potential (OrbMol-v2, with a cheap continuum), with single points by B3LYP-D4 in C-PCM water in PySCF, 2 runs (14 to 15 atoms): 45 to 56 s each on 8 vCPUs (AMD EPYC, Intel Xeon).", "a search of outer waters by a learned potential (OrbMol-v2, with a cheap continuum), 8 runs (44 to 51 atoms): 415 to 1,329 s each on 32 vCPUs (AMD EPYC, Intel Xeon).", "relaxation with outer waters by B3LYP-D4 in C-PCM water, in PySCF, 16 runs (44 to 51 atoms): 442 to 4,937 s each on 16 vCPUs (AMD EPYC, Intel Xeon).", "a search of outer waters by a learned potential (OrbMol-v2, with a cheap continuum), with a closed-shell stand-in for the centre, 8 runs (44 to 51 atoms): 706 to 1,675 s each on 32 vCPUs (AMD EPYC, Intel Xeon).", "def2-TZVPD single points in PySCF, in three functionals in SMD water, 8 runs (44 to 51 atoms): 622 to 1,319 s each on 16 vCPUs (AMD EPYC, Intel Xeon).", "vibrations with outer waters by B3LYP-D4 in C-PCM water, in PySCF, 8 runs (44 to 51 atoms): 1,392 to 2,140 s each on 32 vCPUs (AMD EPYC, Intel Xeon).", "vibrations by B3LYP-D4 in C-PCM water, in PySCF (12 atoms): 160 s on 16 vCPUs (AMD EPYC).", "relaxation by B3LYP-D4 in C-PCM water, in PySCF (2 atoms): 17 s on 4 vCPUs (AMD EPYC)."]}